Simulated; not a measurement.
{"formula": "CaScIO6", "space_group": "P-31c", "property": "Bader charges", "method": {"name": "r²SCAN, with Bader's analysis of the density", "program": "our DFT code", "known_error": "In our tests on over 100 crystals, our DFT code's and VASP's mean charges of an element differed by 0.01 e in the median, and by about 0.3 e at most, in perchlorates, where our DFT code's match a calculation with all the electrons."}, "notes": ["A Bader charge is not an oxidation state: in a salt it's usually smaller, and in an alloy it also counts how the atoms share the space.", "Our own script averages the atoms' charges, and gives any maximum of the density on a bond between two like atoms of a non-metal or metalloid to those atoms.", "The values leave out spin–orbit coupling.", "The remaining notes are on the crystal's structure and ground state.", "The gap in r²SCAN is typically 20 to 30% too narrow, by our tests."], "structure": {"cell": {"a": 5.311, "c": 9.794}, "sites": [["Ca", "2b", 0, 0, 0], ["Sc", "2c", "1/3", "2/3", 0.25], ["I", "2d", "2/3", "1/3", 0.25], ["O", "12i", 0.0321, 0.3836, 0.6418]], "relaxed_in": "r²SCAN", "starting_structure": "a calculated one from the Alexandria database"}, "values": {"mean_charges_e": {"Ca": 1.69, "Sc": 2.12, "I": 3.67, "O": -1.25}, "mean_basin_volumes_Å3": {"Ca": 12.5, "Sc": 8.5, "I": 8.3, "O": 15.1}}, "ground_state": {"method": "r²SCAN", "program": "our DFT code", "energy_above_hull_meV_per_atom": 0, "magnetic_order": "none"}, "run_times": {"this_property": ["Our DFT code, r²SCAN single point with Bader charges (18 atoms, 196 k-points): 26 s on 4 vCPUs (Intel Xeon)."]}}